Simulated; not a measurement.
{"step": "SiHCl3* → SiHCl2* + Cl*", "face": "ScSi(010)", "about": "Part of a network of reactions for the thermal atomic layer deposition of ScSi on itself. The slab was cut from the crystal at rev-vdW-DF2's lattice (a = 3.975, b = 9.870, c = 3.658 Å), and is 7.6 Å thick, with its lowest 50% of atoms held and Sc and Si outermost. In rev-vdW-DF2 it had the lowest surface energy of 26 endings of 9 low-index faces that aren't polar, each in its smallest cell, at chemical potentials midway between those of the film's equilibria with its two neighbouring solids. In rev-vdW-DF2's tests of this slab with Cl, CO and an adatom, a finer k-mesh than the energies' moved an energy of adsorption by up to 0.01 eV (0.6%), a wider cell (where the site was the same) by 0.007 eV (0.3%), and more held layers by 0.02 eV (1.1%), where the percentages are of those energies' mean size. Its low work function can bring the program's warning of density in the vacuum, but 7.5 Å more vacuum moved the energies of HN(CH₃)₂, CH₃ and Br by at most 0.001 eV (0.1% of their binding).", "method": "Plane-wave PAW DFT in our DFT code. rev-vdW-DF2 made the structures and vibrations, from starts that learned potentials proposed, and r²SCAN+rVV10, optB88-vdW and RPBE are single points on those structures. optB88-vdW is close kin to rev-vdW-DF2, so their agreement shows little, and RPBE has no dispersion, so it binds large fragments too weakly. A star marks what is adsorbed. Each fragment is alone in its cell on a clean face, where a film that grows is crowded and rough. Energies are electronic, with no zero-point energy unless they say so. The slab is Sc32Si32, with its lowest 32 atoms held, in a cell of 1.16 nm² by 25 Å, with a dipole correction. Its k-mesh is 2×2 shifted for structures and 3×3 for energies, which are extrapolated from a Gaussian smearing of 0.2 eV. Each energy had a search for lower electronic states. rev-vdW-DF2's also tested for a magnet, and the other methods have spin only where it found one. Wavenumbers are with the slab held still, so by the reduced mass the stretch of a bond to one of its atoms is too low, by up to about half where that atom is much the lighter. Reactants and products are each at their lowest found, and apart, from runs that aren't among those timed here. For a metal complex that any cycle doses, a whole silane, H2, O2, O3 and N2O, that is only among the forms in which it lands from the gas. Free molecules and solids were relaxed in rev-vdW-DF2 too, in cells and meshes of their own, and each method has one cutoff for them and the slab. Atoms count as bonded within 1.22 times the sum of their covalent radii plus 0.1 Å, and hollows of different stacking aren't told apart.", "search": "The learned potential PET-MAD began 18 scans and 40 guesses with the bonds half made, and refined the lowest, which it also tried at 24 other places. Another learned potential climbed from 32 copies of the lowest tops. DFT tried 4 of the lowest paths, and a lower one may exist. Moves between sites and conformers are taken to be faster than the step. One calculator jumped between all these structures, which is the likely cause of any warning on its trajectory's energy.", "known_errors": ["Against 15 barriers of small molecules on Ru, Rh, Ir and NiAl, derived from measurements (three are those of functionals that match molecular beams, one of them RPBE), the mean absolute error was 0.41 eV (46% of the mean size) in rev-vdW-DF2, 0.50 (55%) in r²SCAN+rVV10, 0.35 (39%) in optB88-vdW and 0.16 (18%) in RPBE. On average rev-vdW-DF2 put the 7 from the gas 0.56 eV (77%) too low, the 5 splittings on the surface 0.29 eV (31%) too low and the 3 recombinations 0.28 eV (22%) too high. In rev-vdW-DF2, 29 differences between them of over 0.2 eV (0.87 on average) were 58% off, and 86% had the right sign. So rev-vdW-DF2 missed our pass mark (0.2 eV and 25%, with differences under 50% off and 85% right in sign). RPBE met it. Trends between faces are barely tested. No measured case had a halogen, a precursor or a large ligand, or was on Mo or a silicide.", "A random 162 steps were searched again on PET-MAD alone, about three times as hard and from another seed. In rev-vdW-DF2 its top was over 0.1 eV lower (about 14% of a typical barrier) in 24, and that much higher in 11. Only 10 of the lower ones were converged saddles that lead to the products, and those were at most 0.5 eV lower.", "As a test of the program alone, VASP made r²SCAN+rVV10 single points on the same structures for 1099 steps of smaller fragments without spin. Its barriers differed from our DFT code's by a mean 0.004 eV (0.6% of their mean size), and by at most 0.03."], "outcome": "The top is a saddle that was converged on DFT's forces, with a negative curvature along its mode. DFT relaxations from its two sides gave the structures before and after it. Those could stop at 0.05 eV/Å, so either may be a shelf and no true minimum. The Cl–Si distance is already 2.93 Å in the minimum before this saddle, which is past what counts as a bond. ", "top_above_the_free_molecule_eV": {"rev-vdW-DF2": -3.12, "r²SCAN+rVV10": -3.14, "optB88-vdW": -3.32, "RPBE": -2.16, "range": "1.16 eV, 40% of their mean size (0.20 eV without RPBE)", "signs": "agree"}, "in_rev-vdW-DF2": {"apart": {"Cl*": "Cl to 2 Sc"}, "along_the_path": {"before": {"eV_against_the_top_on_the_structures_mesh": -0.03, "parting_Cl1–Si2_Å": 2.93, "bonded": "Cl to 2 Sc; Si to 1 Sc; Cl to 1 Sc (×2)"}, "top": {"eV_against_the_top_on_the_structures_mesh": 0.0, "parting_Cl1–Si2_Å": 3.38, "bonded": "Cl to 2 Sc; Si to 1 Sc; Cl to 1 Sc (×2)"}, "after": {"eV_against_the_top_on_the_structures_mesh": -0.58, "parting_Cl1–Si2_Å": 5.15, "bonded": "Cl to 2 Sc; Si to 1 Sc; Cl to 1 Sc (×2)"}}, "at_the_top": {"bonds_to_the_slab_Å": {"Cl1–Sc(s)": [2.61, 2.63], "Si2–Sc(s)": [2.71], "Cl4–Sc(s)": [2.6], "Cl5–Sc(s)": [2.97]}, "own_bonds_Å": {"Si2–H3": 1.5, "Si2–Cl4": 2.26, "Si2–Cl5": 2.23}, "bader_charge_e": -1.52, "bader_charges_e": {"Cl1": -0.75, "Si2": 1.36, "H3": -0.62, "Cl4": -0.75, "Cl5": -0.76}, "work_function_eV": {"clean": 2.93, "with_it": 3.94}, "d_band_centre_of_the_bonded_atoms_when_clean_eV": 1.38, "largest_move_of_a_slab_atom_Å": 0.22, "wavenumbers_cm-1": "36i 41 62 65 98 107 118 166 179 206 324 349 645 704 2080", "structure_Å": "Cl1 0.00 0.00 2.17; Si2 1.93 -2.76 2.52; H3 1.47 -2.46 3.92; Cl4 3.83 -1.56 2.71; Cl5 2.58 -4.87 2.84; Sc(s) 1.08 1.26 0.16; Sc(s) -1.19 -1.22 0.17; Sc(s) 1.65 -4.03 0.14; Sc(s) 4.09 -1.34 0.13"}}, "notes": ["SiHCl3* has no energy, as it relaxed to SiHCl2* + Cl*.", "SiHCl2* has no energy, as it relaxed to SiH* + 2 Cl*."], "doubts": ["Some of these results are doubtful; see the notes after them."], "notes_on_the_results": {"doubts": ["On PET-MAD the molecule broke as it landed in 34 of 112 tries, so it probably also has a faster way to split than this one."]}, "run_times": ["a search for a fragment's poses with the learned potential PET-MAD (69 atoms): 738 s on 16 vCPUs (AMD EPYC).", "a search for a step's saddles with the learned potential PET-MAD (69 atoms): 700 s on 16 vCPUs (Intel Xeon).", "rev-vdW-DF2 search for a saddle and its ends in our DFT code, with the learned potential PET-MAD choosing the steps, 5 runs (69 atoms): 139 to 2,076 s each on 16 vCPUs (AMD EPYC, Intel Xeon).", "rev-vdW-DF2 relaxation of a slab in our DFT code (64 atoms): 66 s on 16 vCPUs (Intel Xeon).", "rev-vdW-DF2 single point on a slab in our DFT code, with a search for lower electronic states, 3 runs (64 to 69 atoms): 26 to 242 s each on 16 vCPUs (AMD EPYC, Intel Xeon).", "r²SCAN+rVV10 single point on a slab in our DFT code, with a search for lower electronic states, 2 runs (64 to 69 atoms): 99 to 100 s each on 16 vCPUs (AMD EPYC).", "optB88-vdW single point on a slab in our DFT code, with a search for lower electronic states, 2 runs (64 to 69 atoms): 34 to 62 s each on 16 vCPUs (AMD EPYC, Intel Xeon).", "RPBE single point on a slab in our DFT code, with a search for lower electronic states, 2 runs (64 to 69 atoms): 48 to 98 s each on 16 vCPUs (Intel Xeon).", "searches for saddles and their ends with a learned potential, and not DFT (69 atoms): 16 s on one shared H100.", "rev-vdW-DF2 force constants of an adsorbate by finite differences in our DFT code (69 atoms): 364 s on 16 vCPUs (AMD EPYC)."]}